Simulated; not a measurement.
{"formula": "CuInI3Br", "space_group": "P1", "property": "refractive index and optical absorption", "method": {"name": "r²SCAN+rVV10 by independent particles, moved to HSE06's gap, without excitons, local fields, phonons or spin–orbit coupling", "program": "dft", "known_error": "In our tests on 54 crystals with direct gaps over 1.2 eV, it missed the refractive index measured below the gap by 3% on average, while Abbe numbers were about a quarter too high, and absorption near the edge was often only half the measured."}, "notes": ["If p, d or f levels of I form a band edge, spin–orbit coupling mixes them, which can brighten a weak or forbidden transition, though not one that parity forbids, and can shrink the spread between polarisations.", "The onsets share the error of HSE06's gap. In our tests on 80 compounds of Cu or Ag, HSE06 missed the measured gap by 0.35 eV on average, and was usually too narrow.", "The remaining notes are on the crystal's structure and ground state.", "r²SCAN binds monovalent Cu in halides too weakly against divalent Cu and the metal, by 0.3 to 0.5 eV for each Cu atom in our tests against measurement. So it makes the real CuCl, CuBr and CuI unstable, and halides with less Cu too stable.", "r²SCAN+rVV10 puts Cu's and Ag's filled d levels too high, so such a compound's gap is typically 1 to 2 eV too narrow, and can close.", "With spin–orbit coupling a gap in r²SCAN+rVV10 is usually too narrow, so it needn't be nearer the real one than the gap without."], "caution": "Some of these results are doubtful; see the notes after them.", "structure": {"cell": {"a": 5.999, "b": 6.06, "c": 7.201, "alpha": 114.47, "beta": 113.53, "gamma": 90.4}, "sites": [["Cu", "1a", 0, 0, 0], ["In", "1a", 0.2436, 0.7503, 0.5078], ["I", "1a", 0.3847, 0.3594, 0.2444], ["I", "1a", 0.6381, 0.1468, 0.7668], ["I", "1a", 0.8483, 0.8759, 0.2395], ["Br", "1a", 0.1189, 0.6381, 0.765]], "relaxed_in": "r²SCAN+rVV10", "starting_structure": "a calculated one from the Open Quantum Materials Database"}, "values": {"refractive_index_at_long_wavelengths": 2.15, "electronic_permittivity": 4.62, "refractive_index_at_589_nm": 2.3, "refractive_index_at_589_nm_by_polarisation": {"at 41° from c": 2.24, "at 45° from b": 2.32, "at 49° from c": 2.35}, "birefringence_at_long_wavelengths": 0.071, "birefringence_at_589_nm": 0.112, "abbe_number": null, "onset_of_direct_absorption_at_1_per_μm_eV": 2.51, "onset_above_band_gap_eV": 0.06, "onset_of_direct_absorption_at_10_per_μm_eV": 2.97, "direct_absorption_at_589_nm_per_μm": 0, "efficiency_of_an_ideal_solar_cell_0.5_μm_thick_by_direct_absorption_percent": 12.1}, "ground_state": {"method": "r²SCAN+rVV10", "program": "dft", "energy_above_hull_meV_per_atom": 23, "magnetic_order": "none"}, "notes_on_the_results": {"notes": ["Every transition is moved up by 0.90 eV, which makes the least direct gap 2.45 eV, as in HSE06. That is also its band gap.", "The transition across r²SCAN+rVV10's least direct gap, at Γ, is weak: its Kane energy 2|p|²/m is 0.62 eV, as a mean over polarisations. The first transition at that point whose mean Kane energy is 1 eV or more lies 1.65 eV higher.", "Some polarisation reaches 1 per μm at 2.46 eV, and at 2.58 eV all of them do, a spread of 0.12 eV. The first polarisation lies at 14° from c and the last at 31° from a, 85° apart.", "Up to 9 eV, the mean ε₂, smoothed by 0.1 eV, has peaks of 2.7 at 3.2 eV, 5.1 at 5.8 eV and 7.5 at 8.0 eV.", "The mean index rises by 0.2298 from 656 to 486 nm, for an Abbe number of 5.7, which doesn't count, since the crystal absorbs at or near those wavelengths.", "Sunlight (AM1.5G) offers 6.9 mA/cm² above the band gap of 2.45 eV, of which a film 500 nm thick on a mirror, with no reflection at its front, absorbs 6.1. With only the radiative loss of a perfect absorber with that gap, a film's efficiency would be 12.1%.", "Spin–orbit coupling, which is left out, narrows the least direct gap by 0.20 eV, and may move the onsets by as much."]}, "run_times": {"this_property": ["HSE06 single point with band energies (6 atoms, 48 k-points, bands at 6 k-points): 27 s on 16 vCPUs (Intel Xeon).", "r²SCAN+rVV10 single point with independent-particle optics (6 atoms, 96 k-points, 48-point k-mesh for the optics, 82 bands, k·p interpolation between the k-points): 2.2 min on 4 vCPUs (Intel Xeon).", "r²SCAN+rVV10 single point with independent-particle optics (6 atoms, 96 k-points, 1 k-point for the optics, 13 empty bands): 66 s on 4 vCPUs (Intel Xeon).", "Together these used 21 vCPU-minutes."]}}